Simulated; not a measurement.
{"defect": "Si in place of Al", "place": "4.9 Å into the amorphous Al₂O₃ from interface 2, amorphous Al₂O₃ over amorphous SiO₂", "stack": "amorphous Al₂O₃ on amorphous SiO₂", "series": ["Si on the Al site of amorphous Al₂O₃ in a stack of amorphous Al₂O₃ on amorphous SiO₂, by its depth at interface 2, amorphous Al₂O₃ over amorphous SiO₂"], "model": "The clean cell has 235 atoms and is 11.0 × 11.0 Å in the plane. It repeats 11 Å of amorphous Al₂O₃ and 13 Å of amorphous SiO₂, with no vacuum. The periodic stack has 11 Å of amorphous Al₂O₃ and 13 Å of amorphous SiO₂, with two abrupt interfaces and no hydrogen. Both glasses were melted and quenched together, with walls to keep their cations from mixing, on the learned potential NEP89, and then annealed on the learned potential PET-MAD, while a restraint kept the layers from polarising along the normal. This one was chosen from 8 that r²SCAN relaxed, by their energies, gaps, built-in fields and odd coordinations. r²SCAN aged it by keeping whichever of 140 local disturbances lowered it, and relaxed its atoms and its period at a fixed area. It is one model of many possible local structures.", "method": "Plane-wave PAW DFT in our DFT code, with waves that fade out about a cutoff of 510 eV and end at 561, the one k-point (¼, ¼, ¼) and 0.01 eV of Gaussian smearing. The meta-GGA r²SCAN and the screened hybrid HSE06 each relaxed all the atoms, at a fixed lattice. The learned potential PET-MAD, which knows no charge, relaxed 40 starts near this site and proposed 11 forms. Rough neutral single points, and then the relaxed states' orbitals, suggested which charges could be stable with the Fermi level between about -0.2 and 5.7 eV on HSE06's scale below. No charge past ±4 was tried, nor past ±2 in a cell that differs from the clean one only by an O atom or an added H. r²SCAN relaxed the likeliest forms, and some that were built by rule, with the charge +3, +2, +1, 0 or −1. In each charge that it held, it also relaxed any new form among the lowest two that another learned potential found from those forms and 32 or more distortions. That search had two rounds, whose starts and forms are counted together, repeats included. The second had more and other distortions, and handed up to twice as many forms to r²SCAN. HSE06 relaxed the lowest of them and further starts, with the charge +3, +2, +1, 0 or −1. Each charge's lowest state was then solved again, in every functional, with a free spin and a search for lower electronic states. A charge counts only if it stays at the defect. Its periodic images are removed by this study's own solution of Komsa and Pasquarello's model, with a Gaussian charge and a fitted dipole between layers of calculated permittivity, lined up at the far atoms. As a check, HSE06 relaxed each state again in a cell of twice the area, without that search. A layer's band edges are calculated apart, in the same functional on a k-mesh, and lined up by the potential at its inner atoms. They are the bulk material's, and lack a thin layer's confinement, though a monolayer's are those of the lone sheet. A crystal's have r²SCAN's shift from spin–orbit coupling, which nothing else has, and a glass's lie in the tails of its bands. No energy has vibrations or temperature.", "known_errors": "Against 10 measured levels of dangling bonds at Si and SiC under SiO₂, HSE06 was 0.58 eV off on average (28% of the gap). That failed our check, as it did no better between like cases than predicting no change. On Si its +1/0 levels were on average 0.31 eV too low (28%), and its 0/−1 levels 0.13 eV too high (12%). On SiC those of a C adatom over a second-layer C, which may not be the measured centre, were 2.01 eV too high (62%). Against 46 measured levels of main-group defects in bulk crystals, placed in the middle of such stacks' channels, HSE06 gave a value for 43, and was 0.13 eV off on average (7% of the gap). That missed our marks, but beat predicting no change between like cases. Against 24 measured levels of transition metals placed likewise, HSE06 was 0.18 eV off on average (13% of the gap). That passed our check. Against 9 measured levels in insulators, which are less surely assigned, HSE06 gave a value for 7, and was 0.54 eV off on average (8% of the insulator's calculated gap), mostly too low. That missed our marks, but beat predicting no change between like cases. Against 36 measured valence offsets at insulators, HSE06 was 0.73 eV off on average (36% of their size), mostly too low. That missed our marks, but beat predicting no change between like cases. HSE06's isotropic hyperfine couplings were a median of 22% from 9 measured ones. That missed our marks, but beat predicting no change between like cases. A 4×4 k-mesh moved r²SCAN's formation energies of seven defects by up to 0.03 eV (about 1%) in a stack on Si that is 12 Å wide, and a Si vacancy's by 0.18 eV (about 5%) in one of 11 Å. The search for forms had one round unless the method says two, and it can miss a lower one, above all in a glass. After one round, a harder search put some charge over 0.1 eV lower in r²SCAN in 18 of 70 random defects, by 0.55 eV on average (19% of those formation energies) and up to 1.3. After two, a third round did so in 8 of 50 others, by 0.47 eV on average (23% of those formation energies) and up to 1.0. A state with fewer than two unpaired electrons had our DFT code's light search for lower electronic states, and its standard one lowered none of 180 such states. In 139 defects, VASP's r²SCAN levels on the same structures differed by 0.02 eV on average (0.8% of the first layer's HSE06 gap).", "notes": ["In HSE06's charge +1, 0 and −1 the stack has rebonded well beyond the defect, and an atom over 5 Å away has moved by over 1 Å. Its energy and levels include that rearrangement.", "In HSE06's charge +3 the stack's own anions have bonded to each other (O92–O188), which takes two holes. A level that makes such a bond may be the stack's own, and the search reaches it beside only some defects.", "A cell of twice the area moves HSE06's energy of charge −1 by +0.35 eV, so the values aren't converged to better than that.", "A level within about 1 eV of an edge of amorphous Al₂O₃ may be that of a carrier which the glass traps by itself, beside the defect."], "conventions": "Edges, levels and orbitals count from each functional's own valence edge of amorphous Al₂O₃, where that layer comes nearest to the defect. A formation energy has the Fermi level there, and exchanges atoms with Si and fcc Al. A solid element has its r²SCAN structure, a dense k-mesh, and no spin unless it's Cr, Mn, Fe, Co or Ni. A hybrid's energy for a metal is a doubtful zero, as the program often warned there of an unstable state, and its search lowered Co and Ni by 0.1 to 0.3 eV an atom. Atoms keep their numbers in the clean stack. The near atoms' places count from the defect's centre, with z across the layers. Each is at its periodic image nearest that, so a bond may cross the cell's edge. An IAO charge is an atom's charge in our DFT code's intrinsic atomic orbitals. A distortion includes any shift of whole layers against each other, which so small a cell can exaggerate.", "the_site_in_the_clean_stack_in_HSE06": {"atoms": [{"atom": "Al7", "bonds_angstrom": ["O 1.844", "O 1.858", "O 1.885", "O 1.885", "O 1.912"], "iao_charge": 1.35}]}, "band_edges_eV": {"HSE06": {"amorphous Al₂O₃": {"valence": 0.0, "conduction": 5.44}, "amorphous SiO₂": {"valence": -0.49, "conduction": 6.98}}, "HISS": {"amorphous Al₂O₃": {"valence": 0.0, "conduction": 6.51}, "amorphous SiO₂": {"valence": -0.55, "conduction": 8.0}}, "TASK": {"amorphous Al₂O₃": {"valence": 0.0, "conduction": 6.12}, "amorphous SiO₂": {"valence": -0.62, "conduction": 7.88}}, "r²SCAN": {"amorphous Al₂O₃": {"valence": 0.0, "conduction": 4.37}, "amorphous SiO₂": {"valence": -0.48, "conduction": 5.88}}}, "lowest held charges as the Fermi level rises through the gap of amorphous Al₂O₃": {"HSE06": ["+3", "+1", "−1"], "HISS": ["+3", "+1", "−1"], "TASK": ["+1", "−1"], "r²SCAN": ["+1", "−1"]}, "charge_transition_levels": [{"charges": "+3/+2", "eV": {"HSE06": 0.43, "HISS": 1.1, "TASK": -0.73}, "against amorphous Al₂O₃": {"in the gap": ["HSE06", "HISS"], "under the valence edge": ["TASK"]}, "in_HSE06": {"both_charges_can_be_the_lowest": false, "mass_weighted_distortion_angstrom_root_u": 4.4, "note": "The two charges differ in their bonds, so the distortion and any relaxation energy include that rebonding, which may have a barrier.", "from the edges of amorphous Al₂O₃, eV": {"over_valence": 0.43, "under_conduction": 5.01}, "from the edges of amorphous SiO₂, eV": {"over_valence": 0.92, "under_conduction": 6.55}, "eV in a cell of twice the area": 0.47}}, {"charges": "+3/+1", "eV": {"HSE06": 0.25, "HISS": 0.79, "TASK": -0.86}, "against amorphous Al₂O₃": {"in the gap": ["HSE06", "HISS"], "under the valence edge": ["TASK"]}, "in_HSE06": {"both_charges_can_be_the_lowest": true, "mass_weighted_distortion_angstrom_root_u": 20.2, "note": "The two charges differ in their bonds, so the distortion and any relaxation energy include that rebonding, which may have a barrier.", "from the edges of amorphous Al₂O₃, eV": {"over_valence": 0.25, "under_conduction": 5.19}, "from the edges of amorphous SiO₂, eV": {"over_valence": 0.74, "under_conduction": 6.73}, "eV in a cell of twice the area": 0.18}}, {"charges": "+2/+1", "eV": {"HSE06": 0.07, "HISS": 0.48, "TASK": -0.98, "r²SCAN": -0.65}, "against amorphous Al₂O₃": {"in the gap": ["HSE06", "HISS"], "under the valence edge": ["TASK", "r²SCAN"]}, "in_HSE06": {"both_charges_can_be_the_lowest": false, "mass_weighted_distortion_angstrom_root_u": 19.1, "note": "The two charges differ in their bonds, so the distortion and any relaxation energy include that rebonding, which may have a barrier.", "from the edges of amorphous Al₂O₃, eV": {"over_valence": 0.07, "under_conduction": 5.37}, "from the edges of amorphous SiO₂, eV": {"over_valence": 0.56, "under_conduction": 6.92}, "at the fixed atoms of charge +2": {"vertical_level_eV": 2.4, "relaxation_energy_eV": 2.33}, "eV in a cell of twice the area": -0.1}}, {"charges": "+1/0", "eV": {"HSE06": 5.18, "HISS": 5.96, "TASK": 4.61, "r²SCAN": 4.3}, "against amorphous Al₂O₃": {"in the gap": ["HSE06", "HISS", "TASK", "r²SCAN"]}, "in_HSE06": {"both_charges_can_be_the_lowest": false, "mass_weighted_distortion_angstrom_root_u": 8.8, "note": "The two charges differ in their bonds, so the distortion and any relaxation energy include that rebonding, which may have a barrier.", "from the edges of amorphous Al₂O₃, eV": {"over_valence": 5.18, "under_conduction": 0.25}, "from the edges of amorphous SiO₂, eV": {"over_valence": 5.67, "under_conduction": 1.8}, "at the fixed atoms of charge 0": {"vertical_level_eV": 1.99, "relaxation_energy_eV": 3.19}, "eV in a cell of twice the area": 5.39}}, {"charges": "+1/−1", "eV": {"HSE06": 4.78, "HISS": 5.58, "TASK": 4.4, "r²SCAN": 3.99}, "against amorphous Al₂O₃": {"in the gap": ["HSE06", "HISS", "TASK", "r²SCAN"]}, "in_HSE06": {"both_charges_can_be_the_lowest": true, "mass_weighted_distortion_angstrom_root_u": 12.9, "note": "The two charges differ in their bonds, so the distortion and any relaxation energy include that rebonding, which may have a barrier.", "from the edges of amorphous Al₂O₃, eV": {"over_valence": 4.78, "under_conduction": 0.66}, "from the edges of amorphous SiO₂, eV": {"over_valence": 5.27, "under_conduction": 2.2}, "eV in a cell of twice the area": 4.99}}, {"charges": "0/−1", "eV": {"HSE06": 4.38, "HISS": 5.2, "TASK": 4.19, "r²SCAN": 3.69}, "against amorphous Al₂O₃": {"in the gap": ["HSE06", "HISS", "TASK", "r²SCAN"]}, "in_HSE06": {"both_charges_can_be_the_lowest": false, "mass_weighted_distortion_angstrom_root_u": 6.1, "note": "The two charges differ in their bonds, so the distortion and any relaxation energy include that rebonding, which may have a barrier.", "from the edges of amorphous Al₂O₃, eV": {"over_valence": 4.38, "under_conduction": 1.06}, "from the edges of amorphous SiO₂, eV": {"over_valence": 4.87, "under_conduction": 2.6}, "at the fixed atoms of charge 0": {"vertical_level_eV": 5.87, "relaxation_energy_eV": 1.49}, "at the fixed atoms of charge −1": {"vertical_level_eV": 2.48, "relaxation_energy_eV": 1.9}, "eV in a cell of twice the area": 4.59}}], "U = E(q+1) + E(q−1) − 2E(q), in eV, by q": {"+2": {"HSE06": -0.37, "HISS": -0.62, "TASK": -0.25}, "+1": {"HSE06": 5.12, "HISS": 5.48, "TASK": 5.59, "r²SCAN": 4.95}, "0": {"HSE06": -0.8, "HISS": -0.76, "TASK": -0.42, "r²SCAN": -0.61}}, "charge_states": [{"charge": "+3", "formation_energy_eV": {"HSE06": -2.13, "HISS": -3.73}, "in_HSE06": {"net_spin_moment_mu_B": 0, "atoms": [{"atom": "Si236", "bonds_angstrom": {"O205": 1.668, "O183": 1.685, "O199": 1.714, "O59": 1.8, "O169": 1.913}, "iao_charge": 1.75}, {"atom": "Al8", "bonds_angstrom": {"O207": 1.793, "O178": 1.88, "O125": 1.892, "O118": 1.897, "O77": 1.922}, "iao_charge": 1.33, "iao_charge_in_the_clean_stack": 1.31}, {"atom": "O116", "bonds_angstrom": {"Al52": 1.801, "Al47": 1.907, "Al9": 1.922}, "bond_angles_degrees": [91.2, 112.7, 152.7], "iao_charge": -0.88, "iao_charge_in_the_clean_stack": -0.86}, {"atom": "Al20", "bonds_angstrom": {"O70": 1.767, "O81": 1.797, "O95": 1.822, "O175": 1.848}, "bond_angles_degrees": [87.7, 106.8, 107.1, 108.0, 115.4, 130.8], "iao_charge": 1.35, "iao_charge_in_the_clean_stack": 1.32}, {"atom": "O188", "bonds_angstrom": {"O92": 1.471, "Al15": 1.817, "Al49": 2.058}, "bond_angles_degrees": [76.7, 105.6, 157.2], "iao_charge": -0.44, "iao_charge_in_the_clean_stack": -0.91}, {"atom": "Al28", "bonds_angstrom": {"O79": 1.765, "O192": 1.778, "O115": 1.819, "O186": 1.83}, "bond_angles_degrees": [86.9, 97.1, 102.3, 114.9, 117.9, 124.6], "iao_charge": 1.34, "iao_charge_in_the_clean_stack": 1.32}, {"atom": "O183", "bonds_angstrom": {"Si236": 1.685, "Al35": 1.79}, "bond_angles_degrees": [121.7], "iao_charge": -0.88, "iao_charge_in_the_clean_stack": -0.88}, {"atom": "Al37", "bonds_angstrom": {"O101": 1.703, "O221": 1.833, "O99": 1.841, "O100": 1.969, "O190": 2.085}, "iao_charge": 1.36, "iao_charge_in_the_clean_stack": 1.35}], "new_bonds_angstrom": {"Al3–O74": 2.01, "Al15–O189": 1.86, "Al37–O190": 2.08, "O59–Si236": 1.8, "O92–O188": 1.47, "O169–Si236": 1.91, "O183–Si236": 1.68, "O199–Si236": 1.71, "O205–Si236": 1.67}, "broken_bonds_angstrom": {"Al8–O116": 2.7, "Al20–O188": 2.38, "Al28–O183": 2.41, "Al37–O197": 3.34}, "largest_move_of_a_host_atom_angstrom": {"within 5 Å": 1.08, "beyond": 0.91}, "included_correction_for_periodic_images_eV": 0.82, "near_atoms_angstrom": {"Si236": [-0.07, 0.56, -0.03], "O169": [-0.18, -1.24, 0.59], "O183": [1.08, 0.18, -1.19], "O199": [-1.6, 0.33, -0.78], "O205": [0.34, 1.06, 1.51], "O59": [-0.38, 2.26, -0.56], "Al10": [-1.45, -1.77, 1.71], "Al46": [-2.87, -0.92, -0.75], "Al41": [-1.56, 1.94, -1.9], "Al35": [1.07, 0.93, -2.82], "O192": [2.48, -1.97, -0.25], "O200": [-1.75, -0.55, 2.91], "O87": [-0.02, -2.97, -1.77], "Al47": [-0.58, 0.84, 3.4], "O67": [-0.51, 1.52, -3.2], "O92": [-3.39, 0.48, 1.05], "O95": [-2.84, -2.09, 0.64], "Al9": [1.23, 2.56, 2.28], "Al28": [2.99, -1.17, -1.75], "O79": [2.02, -1.57, -3.17], "O116": [1.22, 1.35, 3.78], "O115": [4.04, 0.31, -1.82], "O188": [-4.27, -0.45, 1.78], "O99": [-0.84, -2.14, -4.17], "Al49": [-3.44, -0.65, 3.65], "O125": [0.37, 3.72, 3.44], "Al20": [-4.24, -2.82, 1.55], "Al15": [-5.36, 0.24, 0.5], "O186": [4.48, -2.13, -2.21], "O70": [-4.1, -2.33, 3.24], "Al52": [2.61, 1.61, 4.89], "O81": [5.01, -2.88, 1.16], "O221": [-1.33, -4.68, -3.38], "O100": [0.75, -3.96, -4.67], "Al37": [-1.19, -3.76, -4.96], "Al8": [0.5, 3.46, 5.31], "O175": [-4.19, -4.64, 1.25], "O190": [-3.01, -2.74, -5.05], "O118": [-1.39, 3.5, 5.29], "O178": [2.37, 3.27, 5.4], "O77": [0.2, 2.22, 6.75], "O207": [0.89, 4.98, 6.18], "O101": [-1.65, -4.57, -6.39]}}, "change of HSE06's formation energy in a cell of twice the area, eV": 0.06}, {"charge": "+2", "formation_energy_eV": {"HSE06": -1.7, "HISS": -2.63, "r²SCAN": 0.0}, "in_HSE06": {"net_spin_moment_mu_B": 1, "atoms": [{"atom": "Si236", "bonds_angstrom": {"O205": 1.665, "O183": 1.7, "O199": 1.7, "O59": 1.812, "O169": 1.91}, "iao_charge": 1.75}, {"atom": "O188", "bonds_angstrom": {"Al15": 1.776, "Al49": 1.915, "Al20": 1.96}, "bond_angles_degrees": [97.7, 116.6, 144.0], "iao_charge": -0.65, "iao_charge_in_the_clean_stack": -0.91}, {"atom": "O92", "bonds_angstrom": {"Al19": 1.782, "Al15": 1.901, "Al46": 2.115}, "bond_angles_degrees": [89.5, 105.3, 164.4], "iao_charge": -0.7, "iao_charge_in_the_clean_stack": -0.93}, {"atom": "Al8", "bonds_angstrom": {"O207": 1.796, "O125": 1.883, "O178": 1.887, "O118": 1.897, "O77": 1.935}, "iao_charge": 1.33, "iao_charge_in_the_clean_stack": 1.31}, {"atom": "O116", "bonds_angstrom": {"Al52": 1.803, "Al47": 1.906, "Al9": 1.931}, "bond_angles_degrees": [91.5, 112.4, 153.5], "iao_charge": -0.88, "iao_charge_in_the_clean_stack": -0.86}, {"atom": "Al37", "bonds_angstrom": {"O101": 1.709, "O221": 1.828, "O99": 1.839, "O100": 1.973, "O190": 2.074}, "iao_charge": 1.36, "iao_charge_in_the_clean_stack": 1.35}, {"atom": "O197", "bonds_angstrom": {"Si155": 1.63, "Al27": 1.704}, "bond_angles_degrees": [165.6], "iao_charge": -0.94, "iao_charge_in_the_clean_stack": -0.89}], "new_bonds_angstrom": {"Al3–O74": 2.01, "Al15–O189": 1.95, "Al37–O190": 2.07, "Al46–O92": 2.12, "O59–Si236": 1.81, "O169–Si236": 1.91, "O183–Si236": 1.7, "O199–Si236": 1.7, "O205–Si236": 1.67}, "broken_bonds_angstrom": {"Al8–O116": 2.66, "Al37–O197": 3.32}, "largest_move_of_a_host_atom_angstrom": {"within 5 Å": 0.86, "beyond": 0.96}, "hirshfeld_spins": {"O188": 0.47, "O92": 0.42}, "hyperfine_couplings_MHz": [{"atom": "O188", "isotope": "O-17", "isotropic": -48.0, "principal_values": [-220.9, 38.1, 38.7]}, {"atom": "O92", "isotope": "O-17", "isotropic": -49.5, "principal_values": [-200.0, 25.6, 26.0]}, {"atom": "Al15", "isotope": "Al-27", "isotropic": -32.4, "principal_values": [-34.0, -33.0, -30.2]}, {"atom": "O70", "isotope": "O-17", "isotropic": -3.4, "principal_values": [-19.0, 4.3, 4.4]}], "localised_orbitals": [{"eV": 1.54, "spin": "down", "filling": 0.0, "share_on_the_near_atoms": 0.42, "largest_shares": {"O188": 0.45, "O92": 0.4}}], "included_correction_for_periodic_images_eV": 0.34, "near_atoms_angstrom": {"Si236": [-0.02, 0.54, -0.05], "O169": [-0.14, -1.25, 0.59], "O183": [1.15, 0.17, -1.22], "O199": [-1.5, 0.29, -0.86], "O205": [0.39, 1.05, 1.48], "O59": [-0.33, 2.25, -0.58], "Al10": [-1.42, -1.78, 1.7], "Al46": [-2.9, -0.83, -0.66], "Al41": [-1.55, 1.94, -1.89], "Al35": [1.07, 0.97, -2.83], "O192": [2.48, -1.98, -0.25], "O200": [-1.74, -0.57, 2.9], "O87": [-0.03, -2.96, -1.76], "O92": [-3.34, 0.6, 0.82], "Al47": [-0.59, 0.82, 3.4], "Al28": [2.94, -1.11, -1.73], "O67": [-0.51, 1.56, -3.2], "Al9": [1.22, 2.55, 2.27], "O116": [1.21, 1.35, 3.78], "Al19": [-3.24, 1.77, 2.17], "O99": [-0.86, -2.11, -4.14], "O188": [-4.49, -0.82, 1.98], "Al49": [-3.47, -0.75, 3.6], "O125": [0.35, 3.71, 3.43], "Al15": [-5.18, 0.17, 0.67], "Al20": [-4.26, -2.73, 1.61], "Al27": [-0.73, 4.7, -3.07], "Al52": [2.62, 1.59, 4.87], "O221": [-1.35, -4.65, -3.36], "O100": [0.73, -3.92, -4.67], "O197": [-0.02, 4.2, -4.54], "Al37": [-1.22, -3.73, -4.93], "Al8": [0.5, 3.43, 5.28], "O190": [-3.02, -2.71, -5.01], "O118": [-1.39, 3.48, 5.3], "O178": [2.38, 3.24, 5.38], "Si155": [0.39, 3.42, -5.92], "O77": [0.2, 2.2, 6.75], "O207": [0.89, 4.95, 6.16], "O101": [-1.67, -4.51, -6.38]}}, "change of HSE06's formation energy in a cell of twice the area, eV": 0.09, "higher_forms_without_the_electronic_search": {"r²SCAN": [{"eV_higher": 0.28, "net_spin_moment_mu_B": 1, "new_bonds_angstrom": {"Al3–O74": 2.0, "Al15–O189": 2.14, "Al37–O190": 2.03, "Al46–O92": 1.93, "O169–Si236": 1.7, "O183–Si236": 1.66, "O199–Si236": 1.65, "O205–Si236": 1.59}, "broken_bonds_angstrom": {"Al8–O116": 2.83, "Al37–O197": 3.35, "Al47–O205": 2.72}}, {"eV_higher": 0.34, "net_spin_moment_mu_B": 1, "new_bonds_angstrom": {"Al3–O74": 2.02, "Al15–O189": 2.0, "Al37–O190": 2.08, "O59–Si236": 1.81, "O169–Si236": 1.89, "O183–Si236": 1.68, "O199–Si236": 1.74, "O205–Si236": 1.67}, "broken_bonds_angstrom": {"Al8–O116": 2.67, "Al28–O183": 2.44, "Al37–O197": 3.35}}]}}, {"charge": "+1", "formation_energy_eV": {"HSE06": -1.63, "HISS": -2.15, "r²SCAN": -0.65}, "in_HSE06": {"net_spin_moment_mu_B": 0, "atoms": [{"atom": "Si236", "bonds_angstrom": {"O169": 1.607, "O199": 1.679, "O183": 1.693, "O205": 1.71}, "bond_angles_degrees": [101.7, 102.5, 104.2, 111.3, 114.7, 121.6], "iao_charge": 1.77}, {"atom": "Al8", "bonds_angstrom": {"O118": 1.822, "O207": 1.852, "O116": 1.885, "O125": 1.892, "O77": 1.989}, "iao_charge": 1.33, "iao_charge_in_the_clean_stack": 1.31}, {"atom": "O178", "bonds_angstrom": {"Al52": 1.742, "Al13": 1.893, "Al4": 1.913}, "bond_angles_degrees": [79.4, 134.4, 145.9], "iao_charge": -0.91, "iao_charge_in_the_clean_stack": -0.91}, {"atom": "Al30", "bonds_angstrom": {"O96": 1.811, "O60": 1.82, "O177": 1.828, "O194": 1.849, "O72": 2.282}, "iao_charge": 1.33, "iao_charge_in_the_clean_stack": 1.33}, {"atom": "O175", "bonds_angstrom": {"Al25": 1.897, "Al36": 1.927, "Al20": 1.93}, "bond_angles_degrees": [92.3, 93.2, 112.8], "iao_charge": -0.86, "iao_charge_in_the_clean_stack": -0.85}, {"atom": "Al35", "bonds_angstrom": {"O234": 1.701, "O67": 1.751, "O183": 1.778, "O59": 1.781}, "bond_angles_degrees": [92.3, 93.1, 111.9, 114.3, 118.2, 124.9], "iao_charge": 1.37, "iao_charge_in_the_clean_stack": 1.36}, {"atom": "O227", "bonds_angstrom": {"Al48": 1.748, "Al24": 1.784, "Al5": 1.899}, "bond_angles_degrees": [89.8, 119.7, 134.7], "iao_charge": -0.91, "iao_charge_in_the_clean_stack": -0.91}, {"atom": "Al37", "bonds_angstrom": {"O101": 1.692, "O221": 1.773, "O99": 1.799, "O100": 1.819}, "bond_angles_degrees": [86.3, 87.4, 102.4, 121.8, 123.2, 124.8], "iao_charge": 1.4, "iao_charge_in_the_clean_stack": 1.35}], "new_bonds_angstrom": {"Al3–O74": 1.94, "Al5–O227": 1.9, "Al13–O178": 1.89, "Al14–O99": 2.08, "Al15–O189": 2.01, "Al19–O106": 2.14, "Al32–O177": 2.23, "Al35–O59": 1.78, "Al42–O89": 1.84, "Al46–O92": 1.88, "O169–Si236": 1.61, "O183–Si236": 1.69, "O199–Si236": 1.68, "O205–Si236": 1.71}, "broken_bonds_angstrom": {"Al8–O178": 3.0, "Al30–O175": 2.34, "Al35–O227": 3.67, "Al37–O197": 3.11, "Al42–O169": 3.09, "Al47–O116": 2.73}, "largest_move_of_a_host_atom_angstrom": {"within 5 Å": 1.19, "beyond": 1.14}, "included_correction_for_periodic_images_eV": 0.12, "near_atoms_angstrom": {"Si236": [0.14, 0.12, 0.31], "O199": [-1.24, 0.3, -0.63], "O183": [1.41, 0.19, -0.8], "O169": [-0.04, -1.37, 0.9], "O205": [0.38, 1.03, 1.74], "O59": [0.02, 2.37, -0.82], "Al35": [1.04, 1.48, -1.98], "Al41": [-1.45, 1.79, -1.81], "Al10": [-1.45, -1.91, 1.74], "Al46": [-2.89, -0.7, -0.54], "O67": [-0.29, 1.23, -3.08], "O192": [2.54, -2.15, -0.36], "Al28": [2.85, -0.96, -1.66], "Al47": [-0.91, 0.75, 3.26], "O92": [-3.36, 0.74, 0.58], "O200": [-1.88, -0.68, 2.88], "O87": [0.08, -2.88, -2.01], "Al5": [0.36, -2.08, -3.63], "O234": [2.41, 2.12, -2.77], "O116": [1.37, 1.97, 4.13], "Al48": [-0.61, 0.68, -4.8], "O99": [-1.38, -2.46, -4.01], "O227": [0.49, -0.67, -4.89], "O125": [0.04, 3.77, 3.28], "O177": [-3.62, 3.46, 1.68], "Al20": [-4.33, -2.68, 1.61], "Al24": [2.26, -0.85, -4.9], "O100": [0.69, -3.57, -4.77], "Al8": [0.31, 3.22, 5.07], "O221": [-1.37, -4.84, -3.36], "Al52": [2.95, 1.88, 4.94], "Al25": [-3.82, -4.81, -0.71], "O175": [-4.19, -4.55, 1.13], "Al37": [-1.07, -3.99, -4.89], "O118": [-1.49, 3.34, 5.32], "O60": [-2.73, 4.9, 3.49], "O72": [5.0, 4.44, 1.16], "Al36": [4.91, -4.73, 0.85], "Al30": [-4.37, 4.75, 2.73], "O77": [0.2, 2.12, 6.73], "O178": [3.29, 3.57, 5.19], "O194": [-5.27, 3.57, 3.83], "O207": [1.05, 4.63, 6.01], "O101": [-1.84, -4.35, -6.35], "Al13": [4.56, 4.78, 4.5], "O96": [-5.44, -5.02, 3.51], "Al4": [2.9, 5.12, 6.25]}}, "change of HSE06's formation energy in a cell of twice the area, eV": -0.07, "higher_forms_without_the_electronic_search": {"HSE06": [{"eV_higher": 0.15, "net_spin_moment_mu_B": 0, "new_bonds_angstrom": {"Al3–O74": 1.94, "Al5–O227": 1.9, "Al14–O99": 2.08, "Al15–O189": 2.1, "Al35–O59": 1.8, "Al46–O92": 1.94, "O169–Si236": 1.71, "O183–Si236": 1.67, "O199–Si236": 1.66, "O205–Si236": 1.63}, "broken_bonds_angstrom": {"Al8–O116": 2.61, "Al35–O227": 3.56, "Al37–O197": 3.09}}], "r²SCAN": [{"eV_higher": 0.15, "net_spin_moment_mu_B": 0, "new_bonds_angstrom": {"Al3–O74": 1.94, "Al5–O227": 1.9, "Al14–O99": 2.12, "Al15–O189": 2.1, "Al17–O190": 2.27, "Al35–O59": 1.8, "Al46–O92": 1.94, "O169–Si236": 1.71, "O183–Si236": 1.67, "O199–Si236": 1.66, "O205–Si236": 1.63}, "broken_bonds_angstrom": {"Al8–O116": 2.62, "Al35–O227": 3.56, "Al37–O197": 3.09}}, {"eV_higher": 0.23, "net_spin_moment_mu_B": 0, "new_bonds_angstrom": {"Al3–O74": 2.02, "Al15–O189": 2.14, "Al37–O190": 2.07, "Al46–O92": 2.0, "O59–Si236": 1.83, "O169–Si236": 1.91, "O183–Si236": 1.71, "O199–Si236": 1.69, "O205–Si236": 1.67}, "broken_bonds_angstrom": {"Al8–O116": 2.63, "Al37–O197": 3.3}}, {"eV_higher": 0.29, "net_spin_moment_mu_B": 0, "new_bonds_angstrom": {"O59–Si236": 1.78, "O169–Si236": 1.85, "O183–Si236": 1.72, "O199–Si236": 1.75, "O205–Si236": 1.68}, "broken_bonds_angstrom": {"Al8–O116": 2.54}}, {"eV_higher": 0.44, "net_spin_moment_mu_B": 0, "new_bonds_angstrom": {"Al16–O123": 2.06, "Al27–O67": 1.93, "Al41–O92": 1.93, "O59–Si236": 1.76, "O169–Si236": 1.81, "O183–Si236": 1.71, "O199–Si236": 1.78, "O205–Si236": 1.69}, "broken_bonds_angstrom": {"Al8–O116": 2.51, "Al41–O67": 2.57}}, {"eV_higher": 0.73, "net_spin_moment_mu_B": 0, "new_bonds_angstrom": {"Al3–O74": 2.02, "Al15–O189": 1.85, "Al37–O190": 2.08, "Al42–O183": 2.0, "O59–Si236": 1.73, "O92–Si236": 1.67, "O169–Si236": 1.89, "O199–Si236": 1.74, "O205–Si236": 1.7}, "broken_bonds_angstrom": {"Al8–O116": 2.66, "Al15–O92": 2.82, "Al37–O197": 3.33}}]}}, {"charge": "0", "formation_energy_eV": {"HSE06": 3.55, "HISS": 3.81, "r²SCAN": 3.65}, "in_HSE06": {"net_spin_moment_mu_B": 1, "atoms": [{"atom": "Si236", "bonds_angstrom": {"O169": 1.621, "O199": 1.705, "O183": 1.742}, "bond_angles_degrees": [101.7, 103.8, 111.4], "iao_charge": 1.37}, {"atom": "Al8", "bonds_angstrom": {"O116": 1.766, "O118": 1.825, "O207": 1.834, "O125": 1.887, "O77": 2.051}, "iao_charge": 1.34, "iao_charge_in_the_clean_stack": 1.31}, {"atom": "O178", "bonds_angstrom": {"Al52": 1.745, "Al4": 1.855, "Al13": 1.867}, "bond_angles_degrees": [81.8, 133.2, 142.7], "iao_charge": -0.91, "iao_charge_in_the_clean_stack": -0.91}, {"atom": "Al35", "bonds_angstrom": {"O234": 1.694, "O67": 1.744, "O183": 1.761, "O59": 1.777}, "bond_angles_degrees": [91.9, 98.6, 113.1, 113.8, 114.0, 123.4], "iao_charge": 1.36, "iao_charge_in_the_clean_stack": 1.36}, {"atom": "O227", "bonds_angstrom": {"Al48": 1.75, "Al24": 1.79, "Al5": 1.906}, "bond_angles_degrees": [89.6, 122.8, 138.7], "iao_charge": -0.91, "iao_charge_in_the_clean_stack": -0.91}, {"atom": "Al37", "bonds_angstrom": {"O101": 1.693, "O221": 1.766, "O99": 1.796, "O100": 1.81}, "bond_angles_degrees": [87.0, 88.3, 103.0, 120.6, 122.5, 125.6], "iao_charge": 1.4, "iao_charge_in_the_clean_stack": 1.35}, {"atom": "O197", "bonds_angstrom": {"Si155": 1.628, "Al27": 1.717}, "bond_angles_degrees": [162.3], "iao_charge": -0.94, "iao_charge_in_the_clean_stack": -0.89}, {"atom": "Al42", "bonds_angstrom": {"O87": 1.753, "O212": 1.784, "O192": 1.806, "O89": 1.852}, "bond_angles_degrees": [94.0, 108.8, 110.3, 110.9, 112.4, 119.7], "iao_charge": 1.37, "iao_charge_in_the_clean_stack": 1.38}], "new_bonds_angstrom": {"Al3–O74": 1.95, "Al5–O227": 1.91, "Al13–O178": 1.87, "Al14–O99": 2.14, "Al15–O189": 2.02, "Al19–O106": 2.2, "Al35–O59": 1.78, "Al42–O89": 1.85, "Al46–O92": 1.93, "O169–Si236": 1.62, "O183–Si236": 1.74, "O199–Si236": 1.7}, "broken_bonds_angstrom": {"Al8–O178": 3.21, "Al35–O227": 3.54, "Al37–O197": 3.09, "Al42–O169": 2.89, "Al47–O116": 3.06}, "largest_move_of_a_host_atom_angstrom": {"within 5 Å": 1.16, "beyond": 1.07}, "hirshfeld_spins": {"Si236": 0.53, "O205": 0.12}, "hyperfine_couplings_MHz": [{"atom": "Si236", "isotope": "Si-29", "isotropic": -1602.2, "principal_values": [-1711.5, -1548.3, -1546.8]}, {"atom": "O205", "isotope": "O-17", "isotropic": -108.6, "principal_values": [-143.6, -91.3, -90.7]}, {"atom": "O183", "isotope": "O-17", "isotropic": -85.1, "principal_values": [-102.2, -76.8, -76.3]}, {"atom": "O169", "isotope": "O-17", "isotropic": -56.0, "principal_values": [-79.8, -45.0, -43.3]}], "localised_orbitals": [{"eV": 2.9, "spin": "up", "filling": 1.0, "share_on_the_near_atoms": 0.93, "largest_shares": {"Si236": 0.46, "O205": 0.17, "O169": 0.07}}, {"eV": 5.41, "spin": "down", "filling": 0.0, "share_on_the_near_atoms": 0.6, "largest_shares": {"Si236": 0.25, "O205": 0.08, "O183": 0.05, "O169": 0.05}}], "included_correction_for_periodic_images_eV": -0.03, "near_atoms_angstrom": {"Si236": [0.0, 0.0, 0.0], "O169": [-0.17, -1.48, 0.64], "O199": [-1.38, 0.18, -0.98], "O183": [1.28, 0.03, -1.19], "O59": [-0.09, 2.33, -0.92], "O205": [0.64, 1.02, 2.39], "Al35": [0.94, 1.5, -2.1], "Al10": [-1.49, -1.89, 1.69], "Al41": [-1.55, 1.78, -1.94], "Al46": [-2.96, -0.74, -0.61], "O192": [2.53, -2.12, -0.38], "Al28": [2.79, -0.99, -1.77], "O92": [-3.33, 0.74, 0.57], "Al47": [-0.83, 0.78, 3.29], "O200": [-1.85, -0.67, 2.88], "O67": [-0.38, 1.34, -3.23], "O87": [0.05, -2.89, -2.03], "Al42": [1.34, -3.36, -0.94], "O234": [2.33, 2.19, -2.77], "Al5": [0.34, -2.12, -3.66], "O212": [0.63, -4.21, 0.45], "O227": [0.47, -0.66, -4.87], "O99": [-1.41, -2.46, -4.05], "Al48": [-0.68, 0.67, -4.87], "O125": [0.12, 3.84, 3.37], "O116": [1.6, 2.27, 4.42], "O89": [2.62, -4.4, -1.77], "Al24": [2.24, -0.91, -4.97], "Al27": [-0.71, 4.58, -3.02], "O221": [-1.36, -4.85, -3.37], "O100": [0.66, -3.59, -4.85], "O197": [0.02, 4.13, -4.5], "Al8": [0.39, 3.32, 5.17], "Al52": [3.13, 1.99, 5.13], "Al37": [-1.1, -4.02, -4.9], "O118": [-1.42, 3.4, 5.39], "Si155": [0.41, 3.29, -5.85], "O77": [0.23, 2.16, 6.85], "O178": [3.57, 3.65, 5.44], "O207": [1.15, 4.71, 6.1], "O101": [-1.84, -4.41, -6.37], "Al13": [4.67, 4.87, 4.53], "Al4": [3.0, 5.2, 6.28]}}, "change of HSE06's formation energy in a cell of twice the area, eV": 0.14, "higher_forms_without_the_electronic_search": {"r²SCAN": [{"eV_higher": 0.7, "net_spin_moment_mu_B": 1, "new_bonds_angstrom": {"Al3–O74": 1.96, "Al5–O227": 1.92, "Al14–O99": 2.13, "Al15–O189": 2.14, "Al35–O59": 1.82, "Al46–O92": 2.0, "O169–Si236": 1.77, "O183–Si236": 1.77, "O199–Si236": 1.82, "O205–Si236": 1.78}, "broken_bonds_angstrom": {"Al35–O227": 3.61, "Al37–O197": 3.03}}]}}, {"charge": "−1", "formation_energy_eV": {"HSE06": 7.93, "HISS": 9.01, "r²SCAN": 7.34}, "in_HSE06": {"net_spin_moment_mu_B": 0, "atoms": [{"atom": "Si236", "bonds_angstrom": {"O199": 1.768, "O169": 1.808, "O183": 1.869}, "bond_angles_degrees": [94.2, 96.0, 97.0], "iao_charge": 0.97}, {"atom": "Al8", "bonds_angstrom": {"O116": 1.734, "O118": 1.821, "O207": 1.83, "O125": 1.876, "O77": 2.086}, "iao_charge": 1.34, "iao_charge_in_the_clean_stack": 1.31}, {"atom": "O178", "bonds_angstrom": {"Al52": 1.751, "Al4": 1.84, "Al13": 1.865}, "bond_angles_degrees": [82.6, 131.0, 139.8], "iao_charge": -0.91, "iao_charge_in_the_clean_stack": -0.91}, {"atom": "Al35", "bonds_angstrom": {"O234": 1.696, "O183": 1.74, "O67": 1.749, "O59": 1.783}, "bond_angles_degrees": [91.3, 99.6, 112.4, 114.1, 115.8, 121.6], "iao_charge": 1.35, "iao_charge_in_the_clean_stack": 1.36}, {"atom": "O227", "bonds_angstrom": {"Al48": 1.751, "Al24": 1.793, "Al5": 1.922}, "bond_angles_degrees": [89.1, 122.0, 139.3], "iao_charge": -0.91, "iao_charge_in_the_clean_stack": -0.91}, {"atom": "Al37", "bonds_angstrom": {"O101": 1.698, "O221": 1.76, "O99": 1.791, "O100": 1.804}, "bond_angles_degrees": [87.4, 89.1, 102.2, 119.5, 121.4, 127.3], "iao_charge": 1.39, "iao_charge_in_the_clean_stack": 1.35}, {"atom": "O197", "bonds_angstrom": {"Si155": 1.624, "Al27": 1.727}, "bond_angles_degrees": [161.9], "iao_charge": -0.94, "iao_charge_in_the_clean_stack": -0.89}, {"atom": "Al47", "bonds_angstrom": {"O205": 1.706, "O179": 1.79, "O129": 1.803, "O200": 1.836}, "bond_angles_degrees": [96.5, 101.8, 103.1, 108.2, 120.8, 124.8], "iao_charge": 1.32, "iao_charge_in_the_clean_stack": 1.35}], "new_bonds_angstrom": {"Al3–O74": 1.96, "Al5–O227": 1.92, "Al13–O178": 1.87, "Al14–O99": 2.16, "Al15–O189": 2.02, "Al19–O106": 2.28, "Al35–O59": 1.78, "Al46–O92": 1.96, "O169–Si236": 1.81, "O183–Si236": 1.87, "O199–Si236": 1.77}, "broken_bonds_angstrom": {"Al8–O178": 3.32, "Al35–O227": 3.51, "Al37–O197": 3.07, "Al47–O116": 3.22}, "largest_move_of_a_host_atom_angstrom": {"within 5 Å": 0.99, "beyond": 1.19}, "localised_orbitals": [{"eV": 3.28, "spin": "both", "filling": 1.0, "share_on_the_near_atoms": 0.94, "largest_shares": {"Si236": 0.48, "O205": 0.16}}], "included_correction_for_periodic_images_eV": 0.04, "near_atoms_angstrom": {"Si236": [-0.13, 0.12, 0.09], "O183": [1.2, -0.01, -1.21], "O169": [-0.21, -1.65, 0.46], "O199": [-1.46, 0.15, -1.09], "O59": [-0.14, 2.3, -0.95], "Al35": [0.9, 1.44, -2.12], "Al10": [-1.5, -1.9, 1.65], "O205": [0.82, 1.02, 2.67], "Al41": [-1.59, 1.76, -1.99], "Al46": [-2.99, -0.75, -0.65], "O192": [2.47, -2.05, -0.32], "Al28": [2.76, -1.01, -1.77], "Al47": [-0.75, 0.76, 3.27], "O87": [-0.05, -2.8, -2.02], "O200": [-1.8, -0.69, 2.88], "O92": [-3.34, 0.74, 0.57], "O67": [-0.41, 1.35, -3.28], "O179": [-1.65, 2.12, 2.54], "O234": [2.29, 2.16, -2.76], "Al5": [0.32, -2.11, -3.65], "O227": [0.44, -0.65, -4.9], "O99": [-1.43, -2.47, -4.08], "Al48": [-0.71, 0.67, -4.9], "O125": [0.13, 3.87, 3.4], "O129": [-1.08, 0.77, 5.05], "O116": [1.7, 2.44, 4.52], "Al27": [-0.7, 4.57, -3.01], "Al24": [2.21, -0.91, -4.99], "O221": [-1.31, -4.84, -3.35], "O100": [0.65, -3.58, -4.84], "O197": [-0.02, 4.12, -4.53], "Al8": [0.41, 3.39, 5.19], "Al52": [3.2, 2.03, 5.19], "Al37": [-1.09, -4.02, -4.9], "O118": [-1.4, 3.42, 5.41], "Si155": [0.38, 3.27, -5.86], "O77": [0.24, 2.17, 6.88], "O178": [3.7, 3.68, 5.54], "O207": [1.17, 4.75, 6.14], "O101": [-1.81, -4.42, -6.38], "Al13": [4.71, 4.89, 4.55], "Al4": [3.02, 5.22, 6.29]}}, "change of HSE06's formation energy in a cell of twice the area, eV": 0.35}], "to_add_to_HSE06's_formation_energies_eV": {"with Al from amorphous Al₂O₃ that is in equilibrium with the element O": -7.49, "with Si from amorphous SiO₂ that is in equilibrium with the element O": 8.58}, "agreement_of_the_functionals": {"formation_energies_of_one_sign": "5 of 5"}, "run_times": ["r²SCAN relaxation in our DFT code (235 atoms): 40 s on 16 vCPUs (AMD EPYC).", "search of the defect's forms with the learned potential PET-MAD, 2 runs (235 atoms): 250 to 282 s each on 16 vCPUs (AMD EPYC).", "r²SCAN single point with a search for lower states in our DFT code (235 atoms): 67 s on 16 vCPUs (AMD EPYC).", "r²SCAN rough single points on the proposed forms in our DFT code, 4 runs (235 atoms): 25 to 126 s each on 16 vCPUs (AMD EPYC 9755, Intel Xeon 6975P-C).", "r²SCAN relaxation in our DFT code, 23 runs (235 atoms): 10 to 20 s each on one H100.", "relaxations with a learned potential, and not DFT, 4 runs (235 atoms): 10 to 24 s each on one shared H100.", "r²SCAN single point with a search for lower states in our DFT code, 5 runs (235 atoms): 9 to 12 s each on one H100.", "HSE06 relaxation in our DFT code, 2 runs (235 to 470 atoms): 16 to 18 s each on one H200.", "HSE06 single point with a search for lower states in our DFT code (235 atoms): 25 s on one H200.", "HSE06 relaxation in our DFT code, 12 runs (235 to 470 atoms): 14 to 64 s each on one H100.", "HSE06 single point with a search for lower states in our DFT code, 9 runs (235 atoms): 25 to 45 s each on one H100.", "HISS single point with a search for lower states in our DFT code, 5 runs (235 atoms): 37 to 46 s each on one H100.", "HISS single point with a search for lower states in our DFT code (235 atoms): 36 s on one H200.", "TASK single point with a search for lower states in our DFT code, 5 runs (235 atoms): 10 to 12 s each on one H100.", "TASK single point with a search for lower states in our DFT code (235 atoms): 71 s on 16 vCPUs (AMD EPYC)."]}